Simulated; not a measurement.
{"formula": "ZnSn2O2(PO4)2", "space_group": "Fdd2", "property": "electric field gradients and quadrupole couplings", "method": {"name": "r²SCAN", "program": "dft", "known_error": "In our tests on 74 crystals, 83 quadrupole couplings of various elements lay typically 10% from the measured ones, and within 25% four times in five, though small ones can be far off."}, "notes": ["The gradients are for atoms at rest. Vzz is the tensor's principal value of largest size. A coupling is the size of eQVzz/h, for the isotope's tabulated quadrupole moment Q (Stone, IAEA, INDC(NDS)-0833, 2021). A site's number counts its element's sites in the structure's order.", "Spin–orbit coupling is left out, which can move the gradients at and beside Sn. In our tests it moved some heavy elements' by next to nothing, and Bi's in Bi₂Se₃ by over half.", "The remaining notes are on the crystal's structure and ground state.", "The gap in r²SCAN is typically 20 to 30% too narrow, by our tests."], "caution": "Some of these results are doubtful; see the notes after them.", "values": {"sites": {"Zn": {"Vzz_1e21_V_per_m2": -7.01, "asymmetry": 0.49, "Vzz_axis": "at 12° to its shortest bond (to O)", "isotope": "67Zn", "quadrupole_coupling_size_MHz": 20.7, "highest_NQR_line_MHz": 5.95}, "Sn": {"Vzz_1e21_V_per_m2": -19.4, "asymmetry": 0.35}, "P": {"Vzz_1e21_V_per_m2": 2.45, "asymmetry": 0.63}, "O1": {"Vzz_1e21_V_per_m2": 11.9, "asymmetry": 0.23, "isotope": "17O", "quadrupole_coupling_size_MHz": 7.38, "highest_NQR_line_MHz": 2.19}, "O2": {"Vzz_1e21_V_per_m2": 10.2, "asymmetry": 0.99, "isotope": "17O", "quadrupole_coupling_size_MHz": 6.32, "highest_NQR_line_MHz": 1.67}, "O3": {"Vzz_1e21_V_per_m2": 11.2, "asymmetry": 0.27, "isotope": "17O", "quadrupole_coupling_size_MHz": 6.96, "highest_NQR_line_MHz": 2.06}, "O4": {"Vzz_1e21_V_per_m2": 9.53, "asymmetry": 0.84, "isotope": "17O", "quadrupole_coupling_size_MHz": 5.9, "highest_NQR_line_MHz": 1.6}, "O5": {"Vzz_1e21_V_per_m2": 11.6, "asymmetry": 0.52, "isotope": "17O", "quadrupole_coupling_size_MHz": 7.17, "highest_NQR_line_MHz": 2.05}}}, "structure": {"cell": {"a": 12.172, "b": 17.035, "c": 7.22}, "sites": [["Zn", "8a", 0, 0, 0], ["Sn", "16b", 0.1098, 0.1112, 0.3555], ["P", "16b", 0.0029, 0.2901, 0.2173], ["O", "16b", 0.0024, 0.1561, 0.5476], ["O", "16b", 0.0143, 0.4218, 0.7034], ["O", "16b", 0.0259, 0.3399, 0.3888], ["O", "16b", 0.0989, 0.229, 0.1954], ["O", "16b", 0.1034, 0.2585, 0.7362]], "relaxed_in": "r²SCAN", "starting_structure": "a calculated one from the Alexandria database"}, "ground_state": {"method": "r²SCAN", "program": "dft", "energy_above_hull_meV_per_atom": 71, "magnetic_order": "none"}, "notes_on_the_results": {"notes": ["Where the asymmetry is near 1, Vzz's sign and axis say little."]}, "run_times": {"this_property": ["r²SCAN single point with electric field gradients (30 atoms, 108 k-points): 14 s on 16 vCPUs (AMD EPYC)."]}}